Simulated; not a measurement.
{"formula": "Sc2MoGa5", "space_group": "I4mm", "property": "orbital make-up of the electronic states", "method": {"name": "r²SCAN, with Löwdin's projections of the states", "program": "our DFT code", "known_error": "In our tests on 61 crystals, our DFT code and VASP agreed within 0.05 eV on a centre and 1 point on a share nine times in ten, but another choice of orbitals often changes a share by 10 to 60% of itself, and typically moves a centre by 0.1 eV, or by 0.3 for an early metal's d and 0.7 for a metal's p."}, "notes": ["Our DFT code projects the states on free atoms' orbitals, made orthogonal by Löwdin's method, and our own script averages over energy, so counts and shares are approximate.", "A shell's centre is the mean energy of the middle 80% of its filled states, over all its element's atoms, and its marks are the means around their 10% and 90% points. Its count includes its share of the bonds, so a formally empty shell has one too.", "Energies are from the Fermi level, and states are counted down to −17 eV. A shell may have gaps between its marks, so its centre is a mean and needn't be a level. Weight in a distant band can pull a mark far out, and the centre too.", "Densities of states are of both spins, and are converged to about 5%, except beside narrow peaks and in dips. Those at the Fermi level are averaged over about 0.1 eV, so beside a steep edge they take in its tail.", "The rest of the states lies in shells that aren't named, such as most elements' outer s, or in no orbital, as between the atoms. Most metals' empty p shells aren't projected on, so their neighbours' counts and shares take in part of that weight.", "The d shell of Sc is wide enough to take in part of the neighbours' states, so its weight in the filled states and at the Fermi level can be too high."], "values": {"filled_shells": {"Sc 3d": {"electrons_per_atom": 2.0, "centre_eV": -2.27, "lower_mark_eV": -6.3, "upper_mark_eV": -0.4}, "Mo 4d": {"electrons_per_atom": 5.5, "centre_eV": -2.01, "lower_mark_eV": -4.8, "upper_mark_eV": -0.6}, "Ga 4s": {"electrons_per_atom": 1.0, "centre_eV": -6.93, "lower_mark_eV": -10.4, "upper_mark_eV": -3.0}, "Ga 4p": {"electrons_per_atom": 2.2, "centre_eV": -3.73, "lower_mark_eV": -8.4, "upper_mark_eV": -1.2}}, "states_at_the_fermi_level_per_eV_per_atom": 0.43, "mean_states_per_eV_per_atom_in_ranges_from_the_fermi_level": {"−1.5 to 0 eV": 0.45, "−0.3 to 0 eV": 0.3, "0 to 0.3 eV": 0.48, "0 to 1.5 eV": 0.58}, "shares_at_the_fermi_level_percent": {"Sc 3d": 39, "Ga 4p": 28, "Mo 4d": 24, "Ga 4s": 6, "the rest": 4}, "states_at_the_fermi_level_per_eV_per_atom_of_its_element": {"Sc 3d": 0.67, "Mo 4d": 0.81, "Ga 4s": 0.043, "Ga 4p": 0.19}}, "structure": {"cell": {"a": 6.186, "c": 6.944}, "sites": [["Sc", "4b", 0, 0.5, 0], ["Mo", "2a", 0, 0, 0.0912], ["Ga", "2a", 0, 0, 0.4636], ["Ga", "8c", 0.2099, 0.2099, 0.7544]], "relaxed_in": "r²SCAN", "starting_structure": "a calculated one from the Alexandria database"}, "ground_state": {"method": "r²SCAN", "program": "our DFT code", "energy_above_hull_meV_per_atom": 88, "magnetic_order": "none"}, "notes_on_the_results": {"notes": ["Within 1.5 eV of the Fermi level the density of states, per eV and atom and averaged over about 0.1 eV, is highest (0.88) at +1.35 eV. Within 1.5 eV of the Fermi level it is lowest (0.26) at −0.20 eV."]}, "run_times": {"this_property": ["Our DFT code, r²SCAN single point with density of states (8 atoms, 8×8×8 k-mesh, 15×15×15 k-mesh for the density of states): 29 s on 16 vCPUs (Intel Xeon)."]}}